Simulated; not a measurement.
{"formula": "RuRhZnSb", "space_group": "F-43m", "property": "Bader charges", "method": {"name": "r²SCAN, with Bader's analysis of the density", "program": "our DFT code", "known_error": "In our tests on over 100 crystals, our DFT code's and VASP's mean charges of an element differed by 0.01 e in the median, and by about 0.3 e at most, in perchlorates, where our DFT code's match a calculation with all the electrons."}, "notes": ["A Bader charge is not an oxidation state: in a salt it's usually smaller, and in an alloy it also counts how the atoms share the space.", "Our own script averages the atoms' charges, and gives any maximum of the density on a bond between two like atoms of a non-metal or metalloid to those atoms.", "Electrons between the atoms, as in an electride, count as an atom's unless the density has a maximum there.", "The values leave out spin–orbit coupling."], "structure": {"cell": {"a": 6.21}, "sites": [["Ru", "4a", 0, 0, 0], ["Rh", "4b", 0.5, 0.5, 0.5], ["Zn", "4c", 0.25, 0.25, 0.25], ["Sb", "4d", 0.75, 0.75, 0.75]], "relaxed_in": "r²SCAN", "starting_structure": "a calculated one from the Alexandria database"}, "values": {"mean_charges_e": {"Ru": -0.46, "Rh": -0.57, "Zn": 0.49, "Sb": 0.54}, "mean_basin_volumes_Å3": {"Ru": 16.5, "Rh": 16.4, "Zn": 10.8, "Sb": 16.1}}, "ground_state": {"method": "r²SCAN", "program": "our DFT code", "energy_above_hull_meV_per_atom": 99, "magnetic_order": "none"}, "run_times": {"this_property": ["Our DFT code, r²SCAN single point with Bader charges (4 atoms, 15×15×15 k-mesh): 11 s on 4 vCPUs (AMD EPYC)."]}}